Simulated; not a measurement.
{"material": "amorphous SiO₂/largely crystalline HfO₂ with an oxide layer of Sn, at 3.6×10¹⁴ cations/cm²", "family": "thinner and thicker dipole layers between amorphous silica and largely crystalline hafnia", "design": {"dopant": "Sn", "codopant": null, "share": 50, "cations": 4}, "added_cations_1e14_per_cm2": {"Sn": 3.63}, "method": "Learned potentials made this structure. NEP89 quenched the two films, and PET-MAD relaxed them, and then, with every mass set to 25 u, melted the middle of the stack at 5000 K, held it at 3200 K for 4.5 ps, cooled it to 1400 K in 9 ps and then to 100 K, and relaxed it. r²SCAN at 500 eV (PAW, Γ point, dipole correction) then relaxed it for up to 12 steps, towards 0.12 eV/Å. Atoms tagged 0 stayed where the potentials put them, and those tagged 2 moved as one body. The undoped stacks' and crystalline oxides' values were calculated beforehand in the DFT code, with the same PAW files. A threshold shift is the vacuum step of a blank, which is the same stack with a layer of HfO₂, less this stack's. The blank's layer has as many cations as this one. What HSE06 adds to the blank is taken from a blank with eight. No cell was tested for whether bonds still join the silica to the hafnia.", "check_against_measurements": "At this dose the method failed its check. With La, Al and Y, mean shifts from the blank were 0.165 V off, where predicting no shift gives 0.166, though the three came out in the measured order. From the stack with no layer, which wasn't the check's zero, they were 0.05 V off. The measured values were interpolated or scaled from other doses, and the other elements and quantities are unchecked at this one. No measured shift was compared for Sn.", "limits": "There is no silicon channel, gate metal or fixed charge, and the layer was put at the interface by hand. The potentials have no explicit long-range electrostatics. PET-MAD's energies favour large dipoles more than r²SCAN's do, so it probably exaggerates differences between layers. The slab's free faces can set its gap. The melt's height is fixed by an assumed volume for each oxide, which the added thickness mostly repeats.", "note": "This is one small glass. Its step scatters from glass to glass by 0.6 to 1.2 V, depending on the layer, so only the mean of many is a prediction. A state's shares are as the DFT code divides it among the atoms, and another division would give other shares.", "zero_of_the_shifts": "The blank only adds HfO₂ to HfO₂, which should shift nothing, yet its vacuum step lies 0.21 ± 0.05 V from that of the stack with no layer, for an unknown cause. So the zero of these shifts is unsure by about that much, and those from the blank were mostly more negative than the measured ones. This layer's mean shift is negative from the blank and positive from the stack with no layer, so the calculation doesn't show which way it moves a threshold.", "threshold_shift_of_all_cells_V": {"mean": -0.082, "standard_error": 0.066, "cells": 118, "mean_from_the_stack_with_no_layer": 0.111}, "r2SCAN": {"vacuum_step_hafnia_less_silica_eV": -1.624, "slab_gap_eV": 3.756, "highest_filled_state_shares": {"Si": 0.0, "O": 0.95, "Hf": 0.05, "Sn": 0.0}, "lowest_empty_state_shares": {"Si": 0.04, "O": 0.6, "Hf": 0.05, "Sn": 0.31}, "threshold_shift_V": -0.197, "largest_force_left_eV_per_angstrom": 0.056, "dopants": {"Sn": {"effective_coordination_number": 4.65, "oxygen_bond_angstrom": 1.995, "share_of_its_oxygens_on_Si": 0.39, "share_of_its_oxygens_on_Hf": 0.72}}, "Si_O_Si_bridges": 43, "oxygens_on_one_Si": 10, "O_O_bonds": 0}, "structure_from_the_learned_potentials": {"cell_angstrom": [10.5, 10.5, 28.0], "elements": "Si Si Si O O O O O Si O O O O O O O O O Si O Si O O O Si O O O O O Si O Si O O Si Si O Si Si Si O O O Si O O O Si O O Si O Si Si O O O O O O O O Si O O O Si Si O Si Si Hf O O Hf Hf O Hf O O O O O O Hf O Hf O Hf Hf O O Hf Hf O O O O Hf O O Hf O O O O Hf Hf Hf O Hf O O O O O Hf O O O O O Hf O Hf Hf O Hf O O O Hf O Hf O O O O O Hf O O O O Sn Sn O Sn O O Sn O O O O", "tags": "101000110010010110110100101010110101100011110110011011010001100101011000122122212221121222221212122211121121112211112121112121221111222221211121111111111111", "positions_angstrom": [[4.949, 8.431, 11.107], [5.356, 6.507, 5.853], [5.476, 1.747, 9.187], [4.18, 5.397, 5.692], [1.628, 4.806, 5.62], [1.114, 8.47, 7.787], [4.725, 2.716, 10.237], [4.65, 4.272, 12.417], [8.049, 5.33, 6.065], [6.78, 2.412, 8.518], [0.119, 1.599, 12.788], [6.089, 2.103, 6.001], [2.906, 4.525, 7.916], [2.14, 9.886, 12.34], [0.042, 10.028, 5.988], [0.284, 4.297, 11.898], [4.837, 7.053, 11.979], [6.75, 5.894, 5.26], [2.807, 5.619, 9.103], [5.789, 9.49, 12.028], [1.043, 8.726, 6.195], [5.644, 7.988, 9.704], [2.514, 9.02, 5.636], [9.442, 9.755, 8.321], [0.67, 1.689, 9.472], [4.476, 9.098, 7.539], [1.928, 9.168, 16.78], [7.927, 3.803, 6.573], [4.294, 1.39, 17.139], [8.487, 1.21, 6.77], [0.354, 4.545, 10.324], [1.907, 0.756, 9.993], [0.017, 8.71, 8.945], [0.773, 5.45, 14.366], [3.513, 2.834, 5.979], [2.144, 9.818, 10.752], [9.258, 1.564, 11.865], [0.571, 7.324, 5.534], [4.574, 1.642, 6.352], [4.758, 7.742, 8.373], [4.57, 2.722, 11.856], [9.782, 1.465, 10.338], [6.093, 0.529, 10.067], [1.111, 10.344, 14.73], [0.358, 5.767, 5.974], [1.034, 3.233, 9.64], [0.832, 8.988, 10.293], [5.62, 6.753, 7.436], [9.351, 6.058, 8.499], [1.393, 5.724, 9.878], [9.382, 4.909, 9.666], [4.083, 9.208, 5.958], [3.874, 5.278, 10.262], [2.168, 6.203, 14.097], [9.804, 0.37, 7.192], [9.58, 7.442, 9.267], [4.896, 7.964, 5.234], [0.142, 5.61, 7.594], [4.504, 1.344, 7.957], [5.845, 1.769, 12.392], [2.589, 6.03, 12.528], [0.369, 1.413, 7.897], [4.37, 0.25, 5.535], [3.992, 5.663, 11.811], [9.456, 5.36, 5.238], [2.104, 7.765, 14.558], [3.315, 7.041, 8.54], [1.171, 8.873, 15.324], [6.471, 0.416, 11.64], [8.207, 6.273, 7.385], [3.06, 4.377, 6.293], [7.349, 2.369, 6.982], [6.307, 7.461, 17.22], [9.819, 5.209, 22.71], [6.323, 8.016, 22.765], [8.302, 10.367, 18.624], [1.073, 9.167, 22.334], [9.821, 10.459, 22.711], [8.07, 3.917, 22.339], [4.824, 8.838, 17.602], [1.071, 7.697, 20.944], [1.07, 5.173, 20.752], [2.82, 5.21, 22.706], [1.926, 2.623, 14.647], [3.302, 5.37, 14.901], [2.821, 1.334, 21.236], [2.837, 3.816, 18.388], [8.073, 9.166, 22.339], [6.318, 2.767, 22.766], [6.32, 1.33, 21.241], [1.07, 3.917, 22.334], [8.069, 2.446, 20.952], [6.217, 3.68, 18.89], [2.822, 6.584, 21.236], [7.998, 4.895, 18.631], [4.579, 10.423, 20.753], [10.058, 9.146, 18.54], [2.822, 8.02, 22.761], [4.576, 5.174, 20.754], [4.571, 3.917, 22.336], [1.125, 6.661, 17.356], [2.765, 9.134, 19.095], [2.568, 2.636, 16.722], [8.072, 7.696, 20.95], [4.932, 3.865, 16.638], [8.218, 1.112, 17.122], [8.07, 5.17, 20.756], [0.296, 3.653, 13.778], [1.181, 10.4, 18.598], [9.656, 7.538, 17.366], [4.574, 7.698, 20.948], [9.819, 1.331, 21.238], [9.903, 1.14, 19.082], [6.377, 1.831, 15.269], [7.785, 8.769, 17.552], [8.102, 6.249, 17.108], [8.07, 10.421, 20.756], [6.31, 2.262, 17.221], [6.32, 5.207, 22.713], [9.794, 3.822, 18.79], [4.392, 6.315, 17.184], [9.776, 6.308, 19.105], [1.069, 10.423, 20.752], [9.758, 2.553, 17.212], [9.824, 8.019, 22.762], [4.371, 10.498, 18.645], [4.575, 9.167, 22.336], [1.069, 2.446, 20.944], [1.039, 5.03, 18.568], [3.577, 9.096, 10.487], [6.318, 0.792, 18.922], [6.301, 6.314, 19.024], [6.322, 6.581, 21.24], [4.572, 2.448, 20.946], [9.82, 6.582, 21.237], [6.322, 10.457, 22.714], [2.822, 10.46, 22.704], [6.738, 4.656, 14.164], [2.819, 2.77, 22.76], [8.068, 0.427, 11.999], [4.572, 4.859, 18.63], [2.758, 1.149, 19.171], [9.821, 2.769, 22.763], [0.882, 3.866, 16.836], [9.404, 2.96, 15.058], [7.54, 2.904, 14.198], [1.944, 0.983, 13.401], [6.031, 7.082, 15.344], [2.949, 7.67, 17.724], [7.919, 3.579, 17.069], [8.547, 2.911, 12.477], [5.223, 5.3, 15.223], [10.201, 8.293, 15.618], [3.214, 2.033, 12.309], [1.092, 1.339, 17.11], [2.86, 6.237, 19.188]]}, "structure_after_r2SCAN": {"cell_angstrom": [10.5, 10.5, 28.0], "elements": "Si Si Si O O O O O Si O O O O O O O O O Si O Si O O O Si O O O O O Si O Si O O Si Si O Si Si Si O O O Si O O O Si O O Si O Si Si O O O O O O O O Si O O O Si Si O Si Si Hf O O Hf Hf O Hf O O O O O O Hf O Hf O Hf Hf O O Hf Hf O O O O Hf O O Hf O O O O Hf Hf Hf O Hf O O O O O Hf O O O O O Hf O Hf Hf O Hf O O O Hf O Hf O O O O O Hf O O O O Sn Sn O Sn O O Sn O O O O", "tags": "101000110010010110110100101010110101100011110110011011010001100101011000122122212221121222221212122211121121112211112121112121221111222221211121111111111111", "positions_angstrom": [[4.892, 8.441, 11.131], [5.356, 6.507, 5.853], [5.463, 1.757, 9.194], [4.18, 5.397, 5.692], [1.628, 4.806, 5.62], [1.114, 8.47, 7.787], [4.671, 2.673, 10.276], [4.572, 4.269, 12.442], [8.049, 5.33, 6.065], [6.78, 2.412, 8.518], [0.042, 1.562, 12.83], [6.089, 2.103, 6.001], [2.906, 4.525, 7.916], [2.06, 9.914, 12.386], [0.042, 10.028, 5.988], [0.249, 4.235, 11.896], [4.754, 7.068, 12.005], [6.75, 5.894, 5.26], [2.79, 5.621, 9.107], [5.744, 9.504, 12.045], [1.043, 8.726, 6.195], [5.597, 8.003, 9.731], [2.514, 9.02, 5.636], [9.442, 9.755, 8.321], [0.641, 1.716, 9.476], [4.476, 9.098, 7.539], [1.689, 9.167, 16.908], [7.927, 3.803, 6.573], [4.025, 1.465, 17.273], [8.487, 1.21, 6.77], [0.336, 4.547, 10.33], [1.861, 0.789, 10.043], [0.017, 8.71, 8.945], [0.622, 5.376, 14.368], [3.513, 2.834, 5.979], [2.093, 9.85, 10.798], [9.208, 1.582, 11.882], [0.571, 7.324, 5.534], [4.574, 1.642, 6.352], [4.758, 7.742, 8.373], [4.513, 2.712, 11.899], [9.748, 1.535, 10.358], [6.079, 0.54, 10.076], [1.021, 10.292, 14.791], [0.358, 5.767, 5.974], [1.026, 3.256, 9.616], [0.802, 9.01, 10.305], [5.62, 6.753, 7.436], [9.351, 6.058, 8.499], [1.371, 5.736, 9.887], [9.367, 4.911, 9.667], [4.083, 9.208, 5.958], [3.817, 5.28, 10.304], [2.019, 6.15, 14.163], [9.804, 0.37, 7.192], [9.582, 7.442, 9.263], [4.896, 7.964, 5.234], [0.142, 5.61, 7.594], [4.504, 1.344, 7.957], [5.837, 1.792, 12.42], [2.523, 6.036, 12.609], [0.369, 1.413, 7.897], [4.37, 0.25, 5.535], [3.912, 5.671, 11.854], [9.456, 5.36, 5.238], [1.883, 7.687, 14.702], [3.315, 7.041, 8.54], [0.972, 8.839, 15.436], [6.433, 0.42, 11.649], [8.207, 6.273, 7.385], [3.06, 4.377, 6.293], [7.349, 2.369, 6.982], [6.013, 7.497, 17.36], [9.516, 5.229, 22.856], [6.019, 8.036, 22.912], [8.0, 10.402, 18.771], [0.769, 9.187, 22.481], [9.518, 10.479, 22.858], [7.766, 3.936, 22.486], [4.561, 8.899, 17.773], [0.768, 7.717, 21.09], [0.766, 5.193, 20.898], [2.516, 5.229, 22.852], [1.686, 2.596, 14.747], [3.139, 5.308, 14.982], [2.518, 1.354, 21.382], [2.572, 3.854, 18.488], [7.769, 9.186, 22.485], [6.014, 2.786, 22.913], [6.016, 1.35, 21.387], [0.767, 3.937, 22.48], [7.765, 2.466, 21.099], [5.949, 3.698, 19.042], [2.518, 6.603, 21.382], [7.719, 4.932, 18.774], [4.276, 10.442, 20.9], [9.76, 9.179, 18.673], [2.518, 8.039, 22.908], [4.273, 5.194, 20.9], [4.268, 3.937, 22.483], [0.824, 6.688, 17.524], [2.468, 9.168, 19.248], [2.242, 2.625, 16.859], [7.768, 7.716, 21.096], [4.795, 3.969, 16.789], [7.926, 1.142, 17.263], [7.766, 5.19, 20.902], [0.062, 3.603, 13.791], [0.876, 10.418, 18.748], [9.358, 7.582, 17.492], [4.27, 7.718, 21.094], [9.515, 1.351, 21.385], [9.606, 1.166, 19.225], [6.144, 1.888, 15.365], [7.49, 8.807, 17.699], [7.802, 6.287, 17.245], [7.766, 10.441, 20.903], [6.055, 2.305, 17.336], [6.017, 5.227, 22.859], [9.515, 3.856, 18.927], [4.098, 6.378, 17.342], [9.463, 6.347, 19.24], [0.766, 10.442, 20.898], [9.462, 2.589, 17.336], [9.52, 8.039, 22.908], [4.086, 10.556, 18.782], [4.271, 9.187, 22.483], [0.765, 2.466, 21.091], [0.756, 5.052, 18.71], [3.525, 9.128, 10.537], [6.025, 0.828, 19.066], [6.002, 6.346, 19.161], [6.019, 6.601, 21.386], [4.268, 2.468, 21.093], [9.516, 6.602, 21.384], [6.018, 10.477, 22.861], [2.519, 10.48, 22.851], [6.578, 4.646, 14.239], [2.515, 2.789, 22.906], [8.027, 0.448, 12.0], [4.303, 4.894, 18.766], [2.447, 1.186, 19.297], [9.518, 2.789, 22.91], [0.602, 3.878, 16.975], [9.18, 2.946, 15.156], [7.345, 2.875, 14.244], [1.854, 0.972, 13.496], [5.772, 7.091, 15.475], [2.667, 7.698, 17.891], [7.664, 3.625, 17.198], [8.523, 2.922, 12.592], [5.061, 5.286, 15.298], [9.974, 8.333, 15.756], [3.202, 2.009, 12.464], [0.781, 1.331, 17.226], [2.559, 6.258, 19.339]]}, "run_times": ["melt and quench of 2 cells with the learned potential PET-MAD, 64 runs (156 atoms): 2,024 to 5,084 s each on 4 vCPUs (AMD EPYC, Intel Xeon).", "r²SCAN relaxation, 128 runs (156 atoms): 91 to 918 s each on 16 vCPUs (AMD EPYC, Intel Xeon).", "HSE06 single point, 4 runs (156 atoms): 401 to 711 s each on 16 vCPUs (AMD EPYC, Intel Xeon)."]}